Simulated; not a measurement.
{"defect": "a vacancy of O", "place": "2.0 Å from the electrode's outer plane at interface 1", "stack": "monoclinic ZrO₂(010) between TiN(001) electrodes with 5.5 more O per nm²", "series": ["A vacancy of O (3-fold in the interior), in a stack of monoclinic ZrO₂(010) between TiN(001) electrodes with 5.5 more O per nm², by its depth", "A vacancy of O at the interface, for monoclinic ZrO₂ between electrodes, by the electrode", "A vacancy of O (4-fold in the interior), in a stack of monoclinic ZrO₂(010) between TiN(001) electrodes with 5.5 more O per nm², by its depth"], "model": "The clean cell has 300 atoms and an area of 108 Å², with sides of 10.7 and 10.8 Å. It repeats the electrode and the oxide with no vacuum, so it's a shorted capacitor with two interfaces, whose outer planes of metal are 22.0 Å apart. The electrode is 5 atomic planes of rock-salt TiN(001). It's strained by +3.3% and −2.3% in the plane, to fit the oxide, which has r²SCAN's lattice. The oxide has 6 O atoms beyond its formula for each interface. From interface 1 to 2, its planes of 8 cations have 14, 16, 16, 16, 16, 16, 16 and 14 O atoms before, between and after them. The learned potential PET-MAD annealed its faces from 2200 K, with springs that kept the electrode whole and the layers from mixing. r²SCAN took the lowest of 3 such stacks, tried 14 local disturbances on it (none of the last round lowered it by over 0.06 eV), and relaxed its atoms and period. It is one model, and a real interface has many structures.", "method": "Plane-wave PAW DFT, with waves that fade out about a cutoff of 510 eV and end at 561, a shifted 2×2×1 k-mesh and 0.2 eV of Gaussian smearing, extrapolated to none. The meta-GGA r²SCAN relaxed all the atoms. The screened hybrid HSE06, the meta-GGA LAK and the GGA PBEsol are single points on its structures. Each functional's last run had a search for lower electronic states, and a free spin unless a note says otherwise. A hybrid gives the oxide the widest gap of these, and is the least suited to the metal. The learned potential PET-MAD relaxed 9 starts at this site. r²SCAN relaxed 1 of the resulting forms. Before r²SCAN's lowest form was chosen, another learned potential relaxed 64 distortions of the best so far, which gave no new form to try. The lattice is the clean stack's. Every formation energy includes r²SCAN's step to a 4×4×1 mesh, which is +0.13 eV. The oxide's band edges are its bulk's in the same functional, lined up by the potential at its inner atoms. The cell is neutral, so any charge on the defect comes from the electrodes, whose Fermi level sets it. Every value is for this cell's 9.2 × 10¹³ defects per cm², with no correction to a lone defect. Inside the oxide that density favours smaller charges, lowers a positive defect's levels and raises a negative one's. No value has vibrations or temperature.", "known_errors": "Against 10 measured barriers for electrons, in stacks with stoichiometric interfaces, HSE06 was 1.34 eV off on average (42% of their size), mostly too low. That failed our check, as it did no better between like cases than predicting no change. Against 8 measured barriers for electrons, in stacks with oxidised interfaces, HSE06 was 0.80 eV off on average (25% of their size), mostly too low. That failed our check, as it did no better between like cases than predicting no change. A defect's shift of the barrier had the measured sign in 9 of 9 cases in HSE06, as a median over sites, though 7 of those medians were under 0.1 eV. No formation energy or size of a shift was checked. Where this model's barriers differ from a real gate's, a defect inside the oxide can take another charge there, and its energy differs by about its charge times that. In r²SCAN, doubling the cell's area (at one k-point) lowered the formation energies of charged defects inside the oxide by 0.07 to 0.21 eV in HfO₂ (four cases, averaging 3.5% of their mean size) and by 0.4 to 0.5 eV in SiO₂ (three, 23%). It moved two in amorphous Al₂O₃ by −0.1 and +0.7 eV, the second of which had rebuilt the small cell's glass, and two at an interface by up to 0.06 eV. A harder search, from other random starts, agreed within 0.02 eV in 22 of 23 sampled cases, and lowered one O vacancy in a glass by 1.4 eV (23%). Both used only PET-MAD. Further starts from another learned potential lowered 5 of 50 cases by over 0.1 eV, by a median of 0.4 eV (19%) and up to 4.8, and the method says whether this case had those. No search annealed, so a lower form can still be missed, above all in a glass.", "notes": ["In every relaxation with r²SCAN the vacancy hopped or its surroundings rebonded, so those values are of what it became. The place, bonds and peaks given are the first site's, and it may now lie several Å from there.", "In r²SCAN O294 has left its site, 1.6 Å from the electrode's outer plane at interface 1, for a place 1.7 Å away and 2.0 Å from the electrode's outer plane at interface 1. So the values are of the defect together with that rearrangement."], "conventions": "A formation energy exchanges atoms with O₂ molecules. Edges and peaks count from the Fermi level, and the near atoms' places from the defect, with z rising through the oxide from interface 1 to 2. The barrier runs from the Fermi level to the oxide's conduction edge. The bands' shift fades towards a far electrode because the two are shorted. A peak is one in the density of Kohn–Sham states on the oxide's atoms near the defect, between −5 and +2.8 eV, and isn't a charge transition level. An orbital of both spins that lay wholly on those atoms would count as two states. The energy of moving this site's O atom elsewhere is the vacancy's formation energy plus that of the O in its new place, in a separate cell with r²SCAN's structure, so the two don't interact. A negative scavenging energy means that the electrode's interior would take it. An O that is added at the interface often takes another's site and pushes that one along it or into the oxide, so its energy depends on this model's structure.", "the_site_in_the_clean_stack_in_r²SCAN": [{"atom": "O124", "bonds_angstrom": ["Ti 1.91", "Zr 2.08", "Zr 2.36"], "bader_charge": -1.25}], "formation_energy_eV": {"HSE06": 1.23, "LAK": 1.72, "r²SCAN": 1.66, "PBEsol": 1.34}, "scavenging_energies_eV": {"on an inner site of the electrode's N, which is pushed towards the interface or into it": {"HSE06": 0.31, "LAK": 1.03, "r²SCAN": 0.8, "PBEsol": 0.34}, "in a vacancy of N that the electrode already has": {"HSE06": -3.22, "LAK": -3.01, "r²SCAN": -3.19, "PBEsol": -3.17}}, "moving_its_O_to_the_nearer_interface_eV": {"HSE06": -0.71, "LAK": -0.14, "r²SCAN": -0.27, "PBEsol": -0.32}, "electron_barrier_of_the_clean_interface_eV": {"HSE06": 1.68, "LAK": 1.42, "r²SCAN": 1.39, "PBEsol": 1.18}, "agreement_of_the_functionals": {"formation_energy": "the same sign in all, with a spread of 0.49 eV, or 33% of its mean size"}, "relaxed_structure": {"r²SCAN": {"bonds_angstrom": {"Ti114": {"O294": 1.98, "N97": 2.09, "N116": 2.09, "N102": 2.12, "N109": 2.14, "N82": 2.14}, "Zr136": {"O140": 2.08, "O291": 2.1, "O294": 2.17, "O152": 2.2, "O128": 2.23, "O146": 2.27, "O123": 2.48, "O142": 2.51}, "Zr130": {"O289": 2.0, "O138": 2.01, "O142": 2.08, "O293": 2.11, "O145": 2.23, "O126": 2.26}}, "distances_across_the_vacancy_angstrom": {"Zr136–Zr130": {"now": 3.9, "clean": 3.51}, "Ti114–Zr136": {"now": 3.68, "clean": 3.6}, "Ti114–Zr130": {"now": 4.39, "clean": 3.81}}, "new_bonds_between_host_atoms_angstrom": {"Ti104–O126": 2.31, "O121–Zr131": 2.22, "O123–Zr136": 2.48, "Zr136–O294": 2.17}, "broken_bonds_angstrom": {"Ti103–O294": 3.71, "Ti119–O291": 3.08, "O123–Zr135": 3.11, "Zr131–O147": 3.3, "Zr133–O292": 3.42}, "largest_move_of_a_host_atom_angstrom": {"within 5 Å": 1.74, "beyond": 0.28}, "near_atoms_angstrom": {"O294": [0.05, -0.92, -0.06], "Zr136": [-1.72, -0.4, 1.07], "Ti114": [0.21, -0.82, -2.03], "O291": [-1.95, 1.43, 0.06], "O142": [-0.07, 1.09, 2.24], "N102": [0.57, 1.26, -2.2], "Zr130": [1.23, 2.16, 1.02], "O293": [2.53, 0.91, -0.09], "N116": [-1.82, -0.35, -2.13], "Zr131": [0.97, -2.48, 0.97], "O289": [-0.06, 2.82, -0.36], "Ti118": [-1.35, 1.89, -1.65], "O152": [-0.42, -1.47, 2.49], "O139": [2.25, -1.22, 1.99], "O128": [-2.38, -2.21, -0.03], "N109": [2.31, -1.2, -2.17], "Ti113": [2.61, 0.86, -2.03], "N97": [-0.08, -2.89, -2.19], "O145": [2.6, 1.21, 2.51], "O146": [-2.74, 1.09, 2.45], "O123": [-3.95, -0.05, 0.06], "O140": [-3.12, -1.39, 2.25], "N82": [0.24, -0.8, -4.17], "O126": [2.16, 3.88, -0.12], "O138": [1.39, 3.66, 2.34]}}}, "electrons": {"HSE06": {"oxide_edges_nearest_the_defect_in_the_clean_stack_eV": {"valence": -3.53, "conduction": 1.68}, "those_edges_as_the_layer_of_defects_shifts_them_eV": {"valence": -3.54, "conduction": 1.66}, "peaks_that_it_adds_in_that_gap": "none found", "bader_electrons_gained_by_the_electrode": 1.12, "bader_charges": {"Ti114": 2.11, "Zr136": 2.73, "Zr130": 2.71}, "their_changes_from_the_clean_stack": {"Ti114": -0.11, "Zr136": -0.01, "Zr130": -0.01}, "spin_on_the_near_atoms_muB": 0.0, "shift_of_the_oxide's_bands_eV_by_distance_from_that_interface": {"5 Å": 0.01, "8 Å": -0.05, "11 Å": -0.04, "14 Å": -0.04, "18 Å": -0.04}}, "LAK": {"oxide_edges_nearest_the_defect_in_the_clean_stack_eV": {"valence": -2.86, "conduction": 1.42}, "those_edges_as_the_layer_of_defects_shifts_them_eV": {"valence": -2.89, "conduction": 1.4}, "peaks_that_it_adds_in_that_gap": "none found", "bader_electrons_gained_by_the_electrode": 1.1, "bader_charges": {"Ti114": 2.11, "Zr136": 2.72, "Zr130": 2.69}, "their_changes_from_the_clean_stack": {"Ti114": -0.09, "Zr136": -0.01, "Zr130": -0.02}, "spin_on_the_near_atoms_muB": 0.0, "shift_of_the_oxide's_bands_eV_by_distance_from_that_interface": {"5 Å": 0.0, "8 Å": -0.05, "11 Å": -0.04, "14 Å": -0.04, "18 Å": -0.03}}, "r²SCAN": {"oxide_edges_nearest_the_defect_in_the_clean_stack_eV": {"valence": -2.76, "conduction": 1.39}, "those_edges_as_the_layer_of_defects_shifts_them_eV": {"valence": -2.78, "conduction": 1.37}, "peaks_that_it_adds_in_that_gap": "none found", "bader_electrons_gained_by_the_electrode": 1.09, "bader_charges": {"Ti114": 2.05, "Zr136": 2.69, "Zr130": 2.66}, "their_changes_from_the_clean_stack": {"Ti114": -0.1, "Zr136": -0.01, "Zr130": -0.01}, "spin_on_the_near_atoms_muB": 0.0, "shift_of_the_oxide's_bands_eV_by_distance_from_that_interface": {"5 Å": 0.01, "8 Å": -0.05, "11 Å": -0.04, "14 Å": -0.04, "18 Å": -0.03}}, "PBEsol": {"oxide_edges_nearest_the_defect_in_the_clean_stack_eV": {"valence": -2.41, "conduction": 1.18}, "those_edges_as_the_layer_of_defects_shifts_them_eV": {"valence": -2.43, "conduction": 1.16}, "peaks_that_it_adds_in_that_gap": "none found", "bader_electrons_gained_by_the_electrode": 1.03, "bader_charges": {"Ti114": 1.94, "Zr136": 2.57, "Zr130": 2.55}, "their_changes_from_the_clean_stack": {"Ti114": -0.1, "Zr136": -0.01, "Zr130": -0.01}, "spin_on_the_near_atoms_muB": 0.0, "shift_of_the_oxide's_bands_eV_by_distance_from_that_interface": {"5 Å": 0.01, "8 Å": -0.05, "11 Å": -0.04, "14 Å": -0.04, "18 Å": -0.03}}}, "run_times": ["search of the defect's forms with the learned potential PET-MAD, 5 runs (299 to 301 atoms): 90 to 532 s each on 16 vCPUs (AMD EPYC, Intel Xeon).", "relaxation with r²SCAN, 21 runs (299 to 301 atoms): 106 to 975 s each on 16 vCPUs (AMD EPYC, Intel Xeon).", "single point with r²SCAN, 12 runs (299 to 301 atoms): 220 to 1,033 s each on 32 vCPUs (AMD EPYC, Intel Xeon).", "relaxations with a learned potential, and not DFT, 5 runs (299 to 301 atoms): 10 to 16 s each on one shared H100.", "single point with HSE06, 5 runs (299 to 301 atoms): 222 to 459 s each on one H200.", "single point with HSE06 (299 atoms): 214 s on one H100.", "single point with LAK, 6 runs (299 to 301 atoms): 577 to 1,217 s each on 32 vCPUs (AMD EPYC).", "single point with PBEsol, 6 runs (299 to 301 atoms): 418 to 937 s each on 32 vCPUs (AMD EPYC).", "survey of an interstitial's places with the learned potential PET-MAD, 2 runs (301 atoms): 119 to 309 s each on 16 vCPUs (AMD EPYC)."]}